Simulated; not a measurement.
{"property": "capture of carriers at a defect's level", "host": "zinc-blende AlAs", "formula": "AlAs", "space_group": "F-43m", "defect": "Ni on a site of Al", "symbol": "Ni_Al", "level": "(-1/-2)", "series": ["Capture at the levels of Ni_Al in zinc-blende AlAs", "Capture at the (-1/-2) level of Ni_Al in zinc-blende AlAs, alone and with a neighbouring defect", "Capture at the (-1/-2) level of defects on a site of Al in zinc-blende AlAs", "Capture at the (-1/-2) level of Ni on a cation's site, in several hosts"], "method": "Every value is calculated by DFT, and not measured, in our plane-wave PAW DFT code. Each is under its method's name: the screened hybrid HSE06; DD-r²SCAN, which is r²SCAN with a share of 1/ε∞ = 0.121 of unscreened exact exchange; the middle-range hybrid HISS; or plain r²SCAN, whose gap is too narrow. The cell has 216 sites, on r²SCAN's lattice, with a shifted 2×2×2 k-mesh and smooth cutoffs centred on 360 eV (HSE06 and HISS) and 480 eV (DD-r²SCAN and r²SCAN). The defect's runs and the band edges take large frozen cores for As. Each charge's start came from a search of many sites, shapes and spins in r²SCAN and HSE06. HSE06 relaxed those starts. To find two states that a downhill path joins, one charge's structure is then given the other charge and relaxed. Each method relaxed both states at those spins, and followed each along the line through the minima, with closed shells kept unpolarised. Lower electronic states were searched for at both minima's structures, and not at the other points. The points take a looser SCF tolerance than the default, which moved a test's energy by under 0.2 meV. Where the carrier leaves its orbital on the defect, the difference of the two curves is extended as a straight line. Levels have Kumagai and Oba's correction (Phys. Rev. B 89, 195205), and count from that method's own band edges. The ions beyond the cell are added, as a second vibration that a point charge displaces, to the relaxation energies, Huang–Rhys factors, light, barriers and cross-sections. Cross-sections follow Alkauskas, Yan and Van de Walle (Phys. Rev. B 90, 075202), on each method's anharmonic curves. All take HSE06's electron–phonon coupling with the bands within 26 meV of the edge, uncorrected for the cell's charge, and a point charge's Sommerfeld factor at HSE06's harmonic mean mass. That analysis is by our own code. There is no spin–orbit coupling, dispersion term, vibrational entropy or narrowing of the gap by vibrations.", "lab_check": {"result": "This kind missed most of the marks that were set before it was compared with measurements. Only its levels passed. The figures are HSE06's, mostly for Si, Ge and GaN, and no gate oxide or silicon nitride was checked.", "levels": "Passed in HSE06 and DD-r²SCAN, and missed in the other two. 55 of 57 were found, and missed by 0.13 eV on average (10% of the gap), and by up to 0.67. DD-r²SCAN's missed by 0.13, HISS's by 0.18 and r²SCAN's by 0.28. Differences within a host missed by 0.14 eV, which is 90% of their mean size, though those over 0.2 eV had the right sign in 93% of pairs. The only three in oxides (Ga₂O₃ and ZnO) were all about 0.4 eV too shallow (34 to 71% of their depth). HSE06's gaps of GaN and AlN are 8% too narrow, and the other hybrids' 5 to 16% too wide. Oxides' gaps may be further off.", "relaxation_energies": "Missed. 20 were too large by 0.17 eV on average (53% of the measured mean), as an offset and not a factor, and the other hybrids' were larger still. In GaN about 0.07 eV of that comes from how the measured ones are defined. Changes within a host were good to 28%, and those over 0.1 eV had the right sign in 96% of pairs. Ten phonon energies were 37% too low, largely as they leave out the ions beyond the cell.", "light": "Missed. All 16 energies were too low, by 0.45 eV on average (17%; DD-r²SCAN's missed by 12% and HISS's by 11%) and by up to 1.3 in ZnO, though changes over 0.2 eV within a host all had the right sign. Ten widths in GaN were within 11% on average, but their order was unreliable.", "cross_sections": "Missed badly. 30 of 44 got a value. The 16 that release under three times their relaxation energy were off by a median factor of 10, and by up to 10⁵. The other 14 were off by a median factor of about 6,000, and by up to 10¹⁰ or more, nearly all too low, as were all 7 at attractive centres.", "barriers": "Missed. The cross-sections' own had a value for only 11, which missed by 0.02 eV on average, or as much as their size. Of the 16 classical barriers on the curves, 8 were under 0.1 eV, and the rest were 0.12 to 2.3 eV. So a high barrier or a small cross-section here doesn't show that the real capture is slow."}, "known_error": "A random sample, of 69 levels of 25 defects, was repeated in HSE06 in a cell about twice as large, at one k-point. In gaps over 2 eV the levels moved by 0.3% of the gap on average, the relaxation energies by 1.5% of their mean and the barriers by 5% of theirs. In narrower gaps those were 1.3%, 7% and 27%, the last mostly in a few cases. Cross-sections typically moved under twofold, but at worst by over 10⁵ (in Ge). By the later, fuller set of those repeats, about one in nine distances between the minima, and one in seven Huang–Rhys factors, moved by 10% or more. Searching 26 crossings in all coordinates changed their barriers by about 20% of their mean, and lowered 5 by over 0.1 eV. In a small cell, VASP's HSE06 repeated 172 sums of the two relaxation energies to 0.3% of their mean in the wider gaps, and to 0.5% in the narrower. In one more it ended in another electronic state, and was 55% higher. A barrier that rests on an extended curve is rough. Searching 47 defects again, with three times the random moves, found a state that was over 0.1 eV lower at 5 of their 154 stable charges (3%), all in oxides.", "definitions": "Q is the mass-weighted distance along the straight line from the higher charge's minimum (x = 0) to the lower's (x = 1). A charge's relaxation energy is its energy at the other's structure above its own minimum. Its phonon energy is from the cell's curvature along Q about that minimum, and its Huang–Rhys factor counts the phonons in its relaxation. A barrier on the curves is the least classical energy at which the two states meet, with the carrier at its band's edge. Tunnelling or a crossing off the line can make a real activation energy far lower, and a repulsive centre's field adds to it. Marcus's is (released − λ)²/4λ, for the mean relaxation energy λ, where the two are within twofold. A capture is inverted if it releases more than the final charge's relaxation energy. Light's energies are vertical ones, between the level and that band's edge. They're given where they lie in the gap and both charges keep the carrier on the defect, and don't show that it glows. A width is at half height, for a Gaussian. It takes one vibration along the line for all those in the cell, and so is narrower than they would give wherever soft and stiff ones both take part. A cross-section is for direct capture by many phonons alone, into one final structure, and is the coefficient over √(3kT/m), with the density-of-states mass. It leaves out capture through excited or hydrogen-like states, other vibrations, Auger capture and light, so a real one can be far larger. The carrier is taken to be in its band, though many oxides trap holes by themselves. A host's atom between the sites, with an empty site beside it, has sometimes just swung aside by about 1 Å, with its bonds whole. A small v is a vacancy.", "band_gap_eV": {"HSE06": 2.08, "DD-r²SCAN": 2.35, "HISS": 2.38, "r²SCAN": 1.81}, "level_above_valence_band_eV": {"HSE06": 1.92, "DD-r²SCAN": 2.17, "HISS": 2.12, "r²SCAN": 1.76}, "distance_between_the_minima_u½Å": {"HSE06": 1.88, "DD-r²SCAN": 1.82, "HISS": 1.65, "r²SCAN": 1.91}, "longest_move_of_an_atom_Å": {"HSE06": 0.12, "DD-r²SCAN": 0.12, "HISS": 0.11, "r²SCAN": 0.11}, "part_of_each_relaxation_energy_from_ions_beyond_the_cell_eV": 0.03, "states": [{"charge": -1, "net_spin_μB": 2, "structure_in_HSE06": "One Ni lies on a 4-fold site of Al, with 4 As at 2.42 Å.", "relaxation_energy_eV": {"HSE06": 0.15, "DD-r²SCAN": 0.15, "HISS": 0.15, "r²SCAN": 0.15}, "phonon_energy_meV": {"HSE06": 17, "DD-r²SCAN": 18, "HISS": 19, "r²SCAN": 16}, "Huang_Rhys_factor": {"HSE06": 7.7, "DD-r²SCAN": 7.6, "HISS": 6.8, "r²SCAN": 7.7}}, {"charge": -2, "net_spin_μB": 1, "structure_in_HSE06": "One Ni lies on a 4-fold site of Al, with 4 As at 2.38 to 2.42 Å.", "relaxation_energy_eV": {"HSE06": 0.14, "DD-r²SCAN": 0.14, "HISS": 0.14, "r²SCAN": 0.13}, "phonon_energy_meV": {"HSE06": 16, "DD-r²SCAN": 17, "HISS": 18, "r²SCAN": 16}, "Huang_Rhys_factor": {"HSE06": 7.3, "DD-r²SCAN": 7.2, "HISS": 6.4, "r²SCAN": 7.3}}], "electron_capture": {"reaction": "Ni_Al(-1) + e⁻ → Ni_Al(-2)", "centre": "repulsive", "energy_released_eV": {"HSE06": 0.16, "DD-r²SCAN": 0.18, "HISS": 0.26, "r²SCAN": 0.05}, "barrier_on_the_curves_eV": {"HSE06": 0.0, "DD-r²SCAN": 0.0, "HISS": 0.03, "r²SCAN": 0.01}, "Marcus's_barrier_eV": {"HSE06": 0.0, "DD-r²SCAN": 0.0, "HISS": 0.02, "r²SCAN": 0.01}, "emitted_light_eV": {"HISS": 0.12}, "absorbed_light_that_frees_the_carrier_eV": {"HSE06": 0.31, "DD-r²SCAN": 0.33, "HISS": 0.41, "r²SCAN": 0.2}, "doubts_on_the_cross_section": "The coupling is that of one of several orbitals of nearly the same energy, so the carrier's own may differ.", "direct_multiphonon_cross_section_at_300_K_cm²": {"HSE06": 2.8e-17, "DD-r²SCAN": 2.5e-17, "HISS": 1.1e-17, "r²SCAN": 8.3e-18}, "its_range_among_the_hybrids_in_decades": 0.4, "in_HSE06": {"coupling_eV_per_u½Å": 0.0056, "coupling_taken_at": "Ni_Al(-2)", "Sommerfeld_factor_at_300_K": 0.018, "coefficient_at_300_K_cm³_per_s": 5.5e-10, "cross_section_cm²": {"150 K": 1e-17, "450 K": 3.9e-17}, "its_activation_energy_near_300_K_eV": 0.03}}, "hole_capture": {"reaction": "Ni_Al(-2) + h⁺ → Ni_Al(-1)", "centre": "attractive", "energy_released_eV": {"HSE06": 1.92, "DD-r²SCAN": 2.17, "HISS": 2.12, "r²SCAN": 1.76}, "barrier_rests_on_an_extended_curve_in": "HSE06, DD-r²SCAN, HISS and r²SCAN", "barrier_on_the_curves_eV": {"HSE06": "over 2.5", "DD-r²SCAN": "over 2.5", "HISS": "over 2.5", "r²SCAN": "over 2.5"}, "Marcus's_barrier_eV": {"HSE06": "over 2.5", "DD-r²SCAN": "over 2.5", "HISS": "over 2.5", "r²SCAN": "over 2.5"}, "emitted_light_eV": {"HSE06": 1.77, "DD-r²SCAN": 2.02, "HISS": 1.97, "r²SCAN": 1.61}, "its_width_at_0_K_eV": {"HSE06": 0.14, "DD-r²SCAN": 0.14, "HISS": 0.15, "r²SCAN": 0.14}, "absorbed_light_that_frees_the_carrier_eV": {"HSE06": 2.06, "DD-r²SCAN": 2.31, "HISS": 2.25}, "doubts_on_the_cross_section": "In HSE06 the capture releases over three times its relaxation energy, where one vibration gives far too little, and other routes usually take over. The coupling is that of one of several orbitals of nearly the same energy, so the carrier's own may differ. An attractive centre often captures much faster through its hydrogen-like states.", "direct_multiphonon_cross_section_at_300_K_cm²": {"HSE06": "under 1e-24", "DD-r²SCAN": "under 1e-24", "HISS": "under 1e-24", "r²SCAN": "under 1e-24"}, "in_HSE06": {"coupling_eV_per_u½Å": 0.0047, "coupling_taken_at": "Ni_Al(-1)", "Sommerfeld_factor_at_300_K": 16.0}}, "agreement_between_methods": {"the_level_lies": {"in the gap's upper half": "HSE06, DD-r²SCAN, HISS and r²SCAN"}, "the_lower_barrier_on_the_curves_is": {"the electron's": "HSE06, DD-r²SCAN, HISS and r²SCAN"}, "the_electron's_capture_is": {"inverted": "HSE06, DD-r²SCAN and HISS", "not inverted": "r²SCAN"}, "the_hole's_capture_is": {"inverted": "HSE06, DD-r²SCAN, HISS and r²SCAN"}, "range_of_λ_among_the_hybrids_as_percent_of_its_mean": 3}, "atoms_in_HSE06": {"orbital_that_takes_the_carrier": "By Löwdin's projections at x = 0.5 and one k-point, which can make like atoms differ, it has 72% on Ni1 (mostly d), 7% on As4 (mostly p) and 7% on As2 (mostly p), and 1% on the half of the atoms that is furthest from the defect.", "bonds_and_near_distances_that_change_most_Å_from_-1_to_-2": ["As2–Ni1 2.423 → 2.385", "As4–Ni1 2.424 → 2.385", "As1–Ni1 2.422 → 2.386", "Al4–As2 2.443 → 2.408", "Al3–As4 2.443 → 2.408", "Al2–As2 2.443 → 2.417"], "columns": "atom | place at x = 0, in Å from the defect's middle | move to x = 1, in Å | moments at x = 0 and 1, in μB | Bader charges likewise", "nearest_atoms": ["Ni1 | 0.00 0.00 0.00 | 0.10 -0.02 0.02 | 1.54 0.94 | 0.54 0.25", "As1 | -1.40 1.40 -1.40 | 0.05 -0.08 0.08 | 0.03 0.01 | -1.86 -1.86", "As2 | 1.45 -1.45 -1.28 | -0.01 -0.02 -0.04 | 0.07 0.01 | -1.80 -1.86", "As3 | -1.28 -1.45 1.45 | -0.01 0.04 -0.04 | 0.07 0.01 | -1.80 -1.86", "As4 | 1.45 1.28 1.45 | -0.01 0.04 0.01 | 0.07 0.01 | -1.80 -1.86", "Al1 | 0.03 2.78 -2.78 | -0.03 -0.04 0.04 | 0.01 0.01 | 2.07 2.06", "Al2 | 2.87 -0.09 -2.74 | -0.01 -0.03 0.00 | 0.01 0.01 | 2.06 2.06", "Al3 | 0.09 2.74 2.87 | 0.02 0.01 0.01 | 0.01 0.00 | 2.06 2.06", "Al4 | 0.09 -2.87 -2.74 | 0.02 -0.01 -0.01 | 0.01 0.00 | 2.06 2.06"]}, "curves_in_HSE06": {"columns": "x | Q in u½Å | the cell's energy in eV above its own minimum, of Ni_Al(-1) | of Ni_Al(-2). Brackets mark a point that the curve leaves out, as one charge's electrons are changing their state there or before it, and a dash one that wasn't obtained.", "points": ["-4.59 | -8.64 | 2.589 | 3.283", "-3.36 | -6.31 | 1.396 | 2.013", "-2.20 | -4.14 | 0.601 | 1.092", "-1.07 | -2.02 | 0.142 | 0.458", "0.00 | 0.00 | 0.000 | 0.107", "0.25 | 0.47 | 0.008 | 0.060", "0.50 | 0.94 | 0.031 | 0.027", "0.75 | 1.41 | 0.069 | 0.007", "1.00 | 1.88 | 0.122 | 0.000", "2.14 | 4.02 | (0.382) | 0.143", "3.33 | 6.26 | – | 0.603", "4.54 | 8.54 | – | 1.410", "5.78 | 10.87 | – | 2.602"]}, "host_crystal": {"primitive_cell_Å": ["2.8394 -2.8394 0.0000", "-2.8394 0.0000 -2.8393", "2.8394 2.8394 0.0000"], "supercell_matrix": [[-3, -6, -3], [-3, 0, 3], [-3, 0, -3]], "nearest_image_Å": 17, "means_over_directions_in_r²SCAN": {"optical_permittivity": 8.26, "static_permittivity": 10.3, "mean_longitudinal_optical_phonon_meV": 49}, "masses_of_one_band_and_valley_in_HSE06": {"electron": {"density_of_states": 0.35, "harmonic_mean": 0.31}, "hole": {"density_of_states": 0.94, "harmonic_mean": 0.25}}}, "run_times": ["HSE06 relaxation and search for lower electronic states in our DFT code, 3 runs (216 atoms): 82 to 98 s each on one H100.", "HSE06 in our DFT code: both charges' relaxations, the points of both curves, and the searches for lower electronic states (216 atoms): 877 s on one H100.", "HSE06 relaxation of the perfect supercell, and band edges in the primitive cell, in our DFT code (216 atoms): 20 s on one H100.", "HSE06 electron–phonon couplings with the band edges in our DFT code (216 atoms): 639 s on one H100.", "DD-r²SCAN in our DFT code: both charges' relaxations, the points of both curves, and the searches for lower electronic states (216 atoms): 1,731 s on one H100.", "DD-r²SCAN relaxation of the perfect supercell, and band edges in the primitive cell, in our DFT code (216 atoms): 24 s on one H100.", "HISS in our DFT code: both charges' relaxations, the points of both curves, and the searches for lower electronic states (216 atoms): 966 s on one H100.", "HISS relaxation of the perfect supercell, and band edges in the primitive cell, in our DFT code (216 atoms): 25 s on one H100.", "r²SCAN in our DFT code: both charges' relaxations, the points of both curves, and the searches for lower electronic states (216 atoms): 7,588 s on 32 vCPUs (AMD EPYC 9755).", "r²SCAN relaxation of the perfect supercell, and band edges in the primitive cell, in our DFT code (216 atoms): 101 s on 32 vCPUs (AMD EPYC 9755)."]}